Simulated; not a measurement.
{"formula": "Mn2Rh4GaGe", "space_group": "R-3m", "property": "optical response and colour of a metal", "method": {"name": "r²SCAN", "program": "dft", "known_error": "In our tests on 21 metals, its reflectance near 633 nm missed the measured one by 4 percentage points in the median, but by 19 to 28 in copper, TiN and AuAl₂, and in an earlier test by 38 in VN."}, "notes": ["The spectrum is that of independent particles, without local fields or spin–orbit coupling. The free electrons' damping isn't calculated, but taken as 0.1 eV. The transitions between bands are smeared by 0.1 eV, and their lifetimes, which would smooth peaks and dips, are left out.", "A reflectance is a flat surface's at normal incidence, and the colour is that of its mirror reflection in daylight. They and ε are means over polarisations. The film is free-standing and has that mean ε, and the sunlight is AM1.5G. The sphere is far smaller than the wavelength, and a value for a range is a mean over photon energy. The dip is the lowest clear local minimum from 390 to 750 nm, and its place is only rough.", "These are the figures of the magnetic order that is given, and can change much with that order. The plasma energy and colour can be far off if the moments are false.", "The lowest plasmon is taken as the first energy at which ε₁ rises through zero with an ε₂ under 2, or under 5 if that zero is sharp. The strongest peak of energy loss can lie far higher. Over 8 eV ε₁ often grazes zero, so the plasmon can be many eV wide, and another zero could have counted. Its energy hasn't been tested against measurement.", "The remaining notes are on the crystal's structure and ground state.", "r²SCAN can give a metal moments that are too large, or that the real one lacks, and can choose the wrong order."], "values": {"unscreened_plasma_energy_of_free_electrons_eV": 4.12, "polarisation_of_plasmon_and_onset": "none, as they are those of the mean ε", "lowest_plasmon_eV": 19.15, "interband_onset_eV": null, "reflectance_percent": {"450 nm": 46, "550 nm": 48, "633 nm": 51, "650 nm": 51}, "permittivity_at_633_nm": {"ε1": 3.3, "ε2": 20}, "dip_in_reflectance": {"wavelength_nm": 400, "reflectance_percent": 38}, "interband_ε2": {"0.5 eV": 13, "0.75 eV": 24, "1 eV": 28, "1.25 eV": 25, "1.5 eV": 22, "2 eV": 19, "3 eV": 11, "5 eV": 9.0}, "colour_CIELAB": {"L*": 75, "a*": 0, "b*": 4, "C*": 4}, "sunlight_absorbed_by_an_opaque_piece_percent": 48, "daylight_through_a_10_nm_film_percent": 26, "width_of_hyperbolic_range_eV": 0.0, "absorption_of_a_small_sphere_in_water_um2_per_um3": {"400 to 700 nm": 14, "700 to 1350 nm": 5.2}, "mean_interband_ε2_from_800_to_2500_nm": 24}, "structure": {"cell": {"a": 4.261, "c": 20.856}, "sites": [["Mn", "6c", 0, 0, 0.2515], ["Rh", "6c", 0, 0, 0.1261], ["Rh", "6c", 0, 0, 0.3764], ["Ga", "3a", 0, 0, 0], ["Ge", "3b", 0, 0, 0.5]], "relaxed_in": "r²SCAN", "starting_structure": "a guess, made by putting other elements into another crystal's structure, and relaxing or resizing it with learned potentials"}, "ground_state": {"method": "r²SCAN", "program": "dft", "energy_above_hull_meV_per_atom": 0, "magnetic_order": "ferromagnetic"}, "notes_on_the_results": {"notes": ["The mean ε₁ first rises through zero at 0.67 eV, but with an ε₂ of 26 that is too damped to count as a plasmon. The lowest zero that is sharp, or has little loss, is the plasmon at 19.15 eV.", "Up to 8 eV, the mean ε₂ of the transitions between bands has local peaks of 28 at 1.0 eV and 17 at 4.0 eV. It is already over 1 at 0.3 eV, the lowest energy that is looked at, so no onset is given. A clear window, in which it stays under 1 just above the plasmon, is looked for only where the plasmon lies under 5 eV.", "Between 0.5 and 5 eV, a small sphere of it in water absorbs with its most prominent peak at 2.96 eV, where its cross-section for each volume is 21 μm² per μm³ and ε is 2.8 + 11i. By 5 eV that cross-section has risen further, to 54. The sphere's plasmon needs ε₁ near −3.5 and a small ε₂.", "From 7.55 eV to 7.64 eV, ε₁ is negative for one polarisation and positive for another. But to count as hyperbolic it has to be larger in size than ε₂ in both, and no such range is 0.05 eV wide. Within that stretch it comes nearest at 7.58 eV, where ε is 0.10 + 6.1i across c and −0.09 + 6.2i along c."]}, "run_times": {"this_property": ["r²SCAN single point with independent-particle optics (8 atoms, 864 k-points, 134 bands, k·p interpolation between the k-points, spin-polarised): 3.2 min on 4 vCPUs (AMD EPYC)."]}}